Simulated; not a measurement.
{"formula": "K2Pb(SO4)2", "space_group": "R-3m", "property": "point defect", "of": {"defect": "interstitial H"}, "method": {"name": "HSE06 supercell at one k-point, with the atoms held where r²SCAN left them after a search in PBEsol, and corrected for its size", "program": "VASP 6.6.1, with our DFT code for the band gap and the permittivities, and pydefect 0.10.1 for the correction", "known_error": "Hydrogen's levels were 0.09 eV from measured ones on average in eight semiconductors, though in wide gaps it came out deep where a shallow state is also seen."}, "notes": ["Charges from +1 to −1 were calculated, in a supercell of 78 atoms whose images lie 10.9 Å apart. There, at one mean-value k-point, away from Γ, VASP relaxed eleven defect structures with PBEsol, and then, with r²SCAN, the best at each charge that the defect held. A relaxation stops, often at its first step in the second functional, once it is predicted to gain under 4 meV more in the first or 8 meV in the second, and that gain is counted. One that runs out of steps may have up to 50 meV left. The size correction (after Kumagai and Oba) uses a static permittivity of 8 to 45 by axis.", "Only its likeliest places were calculated, so a lower one may have been missed. Only the nearest neighbours are listed, so longer bonds may be left out.", "In such a compound of Pb, HSE06's gap may be too wide as well as too narrow, and the levels' depths err with it.", "The remaining notes are on the crystal's structure and ground state.", "The gap in r²SCAN is typically 20 to 30% too narrow, by our tests.", "With spin–orbit coupling a gap in r²SCAN is usually too narrow, so it needn't be nearer the real one than the gap without."], "caution": "The crystal's structure or ground state is in some doubt; see the notes after the results.", "structure": {"cell": {"a": 5.495, "c": 20.831}, "sites": [["K", "6c", 0, 0, 0.2019], ["Pb", "3a", 0, 0, 0], ["S", "6c", 0, 0, 0.4022], ["O", "6c", 0, 0, 0.3315], ["O", "18h", 0.1471, 0.8529, 0.5734]], "relaxed_in": "r²SCAN", "starting_structure": "a measured one from the Crystallography Open Database"}, "values": {"host_band_gap_eV": 6.07, "stable_charges": [1, -1], "transition_levels": [{"charges": "+1/-1", "above_valence_band_eV": 4.25, "below_conduction_band_eV": 1.81}]}, "ground_state": {"method": "r²SCAN", "program": "our DFT code", "energy_above_hull_meV_per_atom": 0, "magnetic_order": "none"}, "notes_on_the_results": {"notes": ["VASP then ran HSE06 on three of the defect's structures and on the perfect cell, with the atoms held. Those are the states that were stable in r²SCAN or might become so, and the hybrid hasn't tested any other charge. The valence-band top is the perfect cell's highest level, moved by r²SCAN's step from its k-point to the true top, and the gap of 6.1 eV is HSE06's by our DFT code. These values leave out spin–orbit coupling, which narrows the ground state's gap by 0.72 eV.", "As the Fermi level rises through the gap, the defect's charge goes from +1 to −1. (+1/−1) lies 4.25 eV above the valence-band top and 1.81 eV below the conduction-band bottom. It takes more than one electron at once (negative U), and there the charge 0 lies 0.90 eV higher.", "Counting from the valence-band top, the study from r²SCAN's energies, in the same gap, has (+1/−1) at 4.18 eV.", "At a charge of +1, it has 2 O at 1.11 to 1.34 Å. At a charge of −1, it has 1 Pb at 1.87 Å, 1 O at 2.25 Å, 2 S at 2.50 to 2.56 Å and 1 K at 2.68 Å, and one O atom has moved 0.8 Å away from it.", "The remaining notes are on the crystal's structure and ground state.", "Learned potentials relaxed some other structures of this formula and put them higher, and DFT didn't calculate them, so one may still be lower."]}, "run_times": {"this_property": ["Our DFT code, r²SCAN single point, 2 runs (13 atoms): 7 s (108 k-points) and 9 s (245 k-points) on 4 vCPUs (AMD EPYC).", "Our DFT code, HSE06 single point with band energies (13 atoms, 36 k-points, bands at 3 k-points): 33 s on 16 vCPUs (AMD EPYC).", "Our DFT code, r²SCAN single point with band energies (13 atoms, 108 k-points, bands at 4 k-points): 6 s on 4 vCPUs (AMD EPYC).", "Our DFT code, r²SCAN DFPT Γ-point phonons, permittivity and Born charges with their ground state (13 atoms, 108 k-points, further k-points of its own for the field's response): 24 s on 16 vCPUs (AMD EPYC).", "pydefect, finite-size charge corrections, 13 runs: 2 to 4 s each on 4 vCPUs, summing to 36 s.", "Its runs, timed or not, include those on the perfect crystal, and the semilocal search for the defect's structures."]}}